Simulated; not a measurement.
{"formula": "Cs2GeCl6", "space_group": "Fm-3m", "property": "point defect", "of": {"defect": "interstitial Cs"}, "method": {"name": "HSE06 supercell at one k-point, with the atoms held where r²SCAN+rVV10 left them after a search in PBEsol, and corrected for its size", "program": "VASP 6.6.1, with our DFT code for the band gap and the permittivities, and pydefect 0.10.1 for the correction"}, "notes": ["Charges from +1 to −1 were calculated, in a supercell of 54 atoms whose images lie 12.4 Å apart. There, at one mean-value k-point, away from Γ, VASP relaxed seven defect structures with PBEsol, and then, with r²SCAN+rVV10, the best at each charge that the defect held. A relaxation stops, often at its first step in the second functional, once it is predicted to gain under 4 meV more in the first or 8 meV in the second, and that gain is counted. One that runs out of steps may have up to 50 meV left. The size correction (after Kumagai and Oba) uses a static permittivity of 5.0.", "Only its likeliest places were calculated, so a lower one may have been missed. Only the nearest neighbours are listed, so longer bonds may be left out.", "The remaining notes are on the crystal's structure and ground state.", "The gap of a halide in r²SCAN+rVV10 is typically 25 to 35% too narrow, by our tests."], "caution": "Some of these results are doubtful; see the notes after them.", "structure": {"cell": {"a": 10.147}, "sites": [["Cs", "8c", 0.25, 0.25, 0.25], ["Ge", "4a", 0, 0, 0], ["Cl", "24e", 0.2281, 0, 0]], "relaxed_in": "r²SCAN+rVV10", "starting_structure": "a measured one from the Crystallography Open Database"}, "values": {"host_band_gap_eV": 3.46, "stable_charges": [1, 0], "further_charges_may_be_stable": true, "transition_levels": [{"charges": "+1/0", "above_valence_band_eV": null, "below_conduction_band_eV": null}]}, "ground_state": {"method": "r²SCAN+rVV10", "program": "our DFT code", "energy_above_hull_meV_per_atom": 0, "magnetic_order": "none"}, "notes_on_the_results": {"notes": ["VASP then ran HSE06 on two of the defect's structures and on the perfect cell, with the atoms held. Those are the states that were stable in r²SCAN or might become so, and the hybrid hasn't tested any other charge. The valence-band top is the perfect cell's highest level, moved by r²SCAN's step from its k-point to the true top, and the gap of 3.5 eV is HSE06's by our DFT code.", "As the Fermi level rises through the gap, the defect's charge goes from +1 to 0. (+1/0) isn't settled: at a charge of 0, the study in r²SCAN, with self-interaction taken out, traps its electron, and the hybrid binds it less than that study does, and by under 0.6 eV if at all, on a structure from that study. It isn't known whether the defect can turn negative.", "Counting from the valence-band top, the study from r²SCAN+rVV10's energies, in the same gap, has (+1/0) at 2.59 eV. That study's energy at a charge of 0 isn't plain r²SCAN's, whose self-interaction tends to spread a carrier. The trapped electron's energy is taken from its orbital, as calculated in the same structure without that carrier. Not all of that study's levels are settled.", "At a charge of +1, it has 6 Cl at 3.00 Å.", "With self-interaction taken out, the study in r²SCAN traps an electron 0.87 eV from the conduction-band bottom, at a charge of 0. Methods can differ by half an eV or more on such a carrier, even on one structure.", "These further numbers aren't settled. A state at a charge of 0 isn't counted, since a carrier is bound less than in r²SCAN with its self-interaction taken out. If it is counted, then by HSE06's own states, at +1 and 0, (+1/0) lies 0.07 eV below the conduction-band bottom.", "No starting structure put a second electron into the first one's distortion, so a state with two may lie lower than any here, which would deepen its level or add one.", "HSE06 often makes so wide a gap too narrow, by a few tenths of an eV or, in the widest, by over 2 eV, so levels may lie further from one edge or both than is given, and one just inside the true gap may be missed."], "on_the_method": {"known_error": "This sort of defect wasn't checked systematically, but donors' levels deeper than 0.1 eV were 0.3 eV from measured ones on average, and anion vacancies' 0.5 eV."}}, "run_times": {"this_property": ["Our DFT code, r²SCAN single point, 2 runs (9 atoms): 6 s (4×4×4 k-mesh) and 7 s (6×6×6 k-mesh) on 4 vCPUs (AMD EPYC).", "Our DFT code, r²SCAN single point with band energies, 2 runs (9 atoms, 4×4×4 k-mesh): 6 s (bands at 20 k-points) and 6 s (bands at 2 k-points) on 4 vCPUs (AMD EPYC).", "Our DFT code, HSE06 single point (9 atoms, 4×4×4 k-mesh): 11 s on 16 vCPUs (AMD EPYC).", "Our DFT code, r²SCAN single point with band energies (9 atoms, 4×4×4 k-mesh, bands at 4 k-points): 7 s on 4 vCPUs (Intel Xeon).", "Our DFT code, r²SCAN DFPT Γ-point phonons, permittivity and Born charges with their ground state (9 atoms, 4×4×4 k-mesh, further k-points of its own for the field's response): 11 s on 16 vCPUs (AMD EPYC).", "pydefect, finite-size charge corrections, 11 runs: 2 to 3 s each on 4 vCPUs (AMD EPYC), summing to 25 s.", "Its runs, timed or not, include those on the perfect crystal, and the semilocal search for the defect's structures."]}}